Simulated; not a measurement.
{"material": "amorphous Si₀.₈Al₀.₂O₁.₉ on monolayer WSe₂", "family": "amorphous insulators on monolayer channels", "design": {"channel": "WSe2", "host": "Si", "guest": "Al", "share": 0.2, "nitrogen": 0}, "what": "one periodic stack of amorphous Si₀.₈Al₀.₂O₁.₉ and monolayer WSe₂, with two interfaces", "formula": "Al10W12H8O99Se24Si40", "method": "A stack is periodic, with one perfect trigonal prismatic sheet of 12 formula units between the two faces of a film of the insulator. The film was melted and quenched alone by the learned potential PET-MAD, with every mass set to 25 u, and four hydrogens on each face, which extra anions balance (two H₂O in an oxide). Restraints kept it within 21 Å, the anions apart, and each hydrogen on an anion near its face. That potential, with D3's dispersion, laid the sheet on the film and set the stack's height. Then r²SCAN+rVV10 relaxed its atoms for up to about eight steps at Γ, and r²SCAN at one other k-point lined up the sheet and the film's middle by the potentials at their atoms. The insulator's edges are medians over 6 cells of the glass alone, which PET-MAD quenched and r²SCAN relaxed. They are from PBE0 with 1/ε∞ of exact exchange, in one snapshot of PET-MAD's zero-point and 300 K vibrations. The sheet is cut from the 2H crystal, as r²SCAN+rVV10 relaxes that. Its edges are the free sheet's in HSE06, each moved as spin–orbit coupling moves r²SCAN's. The code is our DFT code, but for the crystal, the spin–orbit shifts and the glass's ε∞, which are VASP's.", "check_against_measurements": {"summary": "This method failed its check, against 20 barriers for holes by photoemission on MoS₂ and WS₂ of one or more layers. A change of insulator was 1.31 eV off (root mean square), where 0.5 was allowed and predicting no change gives 1.28. The values were 1.0 eV off, and the worst, one each of TiO₂ and ZnO, 2.5 eV. Three changes of channel on silica were 0.95 eV off, against 0.57. Six conduction edges by internal photoemission were from 0.4 eV too low to 1.4 eV too high. These figures are from before hydrogen was tethered to the anions in the melt. The channel's gap, which the barrier for electrons subtracts, is unchecked, as are the density, the permittivity and the bonds.", "properties": {}}, "caveats": ["The barriers rest on the dipoles of the film's faces, which the potential and the assumed amount of hydrogen set, and the standard errors leave that out. The potential feels no long-range field, and nothing keeps a film unpolarised. So a stack's barriers are for the film's middle, between faces whose own can differ by 2 eV. An insulator that is grown on a sheet may meet it quite differently, and its screening of the sheet's gap isn't included.", "A stack has a gap if r²SCAN gives it over 0.3 eV at its one k-point. The others are averaged in, and the mean is unsound if they are the majority.", "By our own rule, a cell is partly crystallised if its cations' strongest Bragg peak is over half a perfect crystal's. Glassy ones have 0.15 to 0.4 of it, and some lie between.", "The hybrid's gaps of these glasses can miss those of real films by about 2 eV either way. Silica's is 9.9 eV against a measured 8.9 (Afanas'ev and Stesmans, 2000).", "The quick quench leaves defects in some films, such as molecules of water, or silicon with under four anions."], "against_photoemission": "This very pair wasn't compared. In the check's SiO₂ on multilayer WSe₂, the insulator's conduction edge over the channel's valence edge is 0.41 eV below one group's measured value. This design may miss by another amount.", "this_stack": {"electron_barrier_ev": 1.557, "hole_barrier_ev": 5.658, "r2scan_gap_at_one_k_point_ev": 2.295}, "mean_of_all_stacks": {"electron_barrier_ev": 1.92, "hole_barrier_ev": 5.294, "percent_with_a_gap": 100.0}, "partly_crystallised": false, "strongest_bragg_peak_of_the_cations": 0.192, "closest_pair_across_without_hydrogen": {"atoms": "Se–O", "angstrom": 2.99}, "hydrogens_on_no_anion": 0, "oxygens_with_two_or_more_hydrogens": 0, "silicons_with_under_four_anions": 0, "quench_ps": 14.1, "structure_from_learned_potential": {"lattice_angstrom": [[11.424, 0.0, 0.0], [-5.712, 9.894, 0.0], [0.0, 0.0, 27.946]], "sites_fractional": [["W", 0.1644, 0.6706, 0.0648], ["Se", 0.8319, 0.3356, 0.0071], ["Se", 0.8315, 0.3362, 0.1255], ["W", 0.3315, 0.0031, 0.0649], ["Se", 0.9973, 0.6699, 0.0055], ["Se", 0.9992, 0.6703, 0.125], ["W", 0.1646, 0.1695, 0.0654], ["Se", 0.8315, 0.8363, 0.006], ["Se", 0.8314, 0.8365, 0.1251], ["W", 0.3315, 0.5031, 0.0647], ["Se", 0.998, 0.1693, 0.0062], ["Se", 0.9983, 0.169, 0.1253], ["W", 0.4982, 0.838, 0.0642], ["Se", 0.1636, 0.5022, 0.006], ["Se", 0.1656, 0.5042, 0.1246], ["W", 0.4971, 0.3355, 0.0653], ["Se", 0.1644, 0.0031, 0.0058], ["Se", 0.1653, 0.0032, 0.1248], ["W", 0.665, 0.6712, 0.0652], ["Se", 0.3318, 0.3359, 0.0054], ["Se", 0.3308, 0.3368, 0.1244], ["W", 0.8312, 0.0029, 0.0655], ["Se", 0.4988, 0.6697, 0.0052], ["Se", 0.497, 0.6723, 0.1233], ["W", 0.6645, 0.1689, 0.0657], ["Se", 0.3307, 0.8368, 0.0048], ["Se", 0.3316, 0.8365, 0.1242], ["W", 0.8332, 0.5037, 0.0657], ["Se", 0.4991, 0.1703, 0.0056], ["Se", 0.4974, 0.1693, 0.1249], ["W", 0.9982, 0.8363, 0.0655], ["Se", 0.6653, 0.5034, 0.0066], ["Se", 0.6648, 0.5033, 0.1243], ["W", 0.9978, 0.3353, 0.0661], ["Se", 0.6662, 0.0044, 0.0052], ["Se", 0.6639, 0.0022, 0.1248], ["Si", 0.8215, 0.5007, 0.6816], ["O", 0.6557, 0.8942, 0.4135], ["Si", 0.7991, 0.8058, 0.8728], ["Si", 0.1982, 0.8651, 0.858], ["O", 0.0501, 0.4635, 0.5655], ["O", 0.9176, 0.9457, 0.8951], ["O", 0.3754, 0.6341, 0.8914], ["Si", 0.9862, 0.8659, 0.7943], ["O", 0.6872, 0.4025, 0.5416], ["O", 0.1935, 0.7362, 0.8837], ["O", 0.9484, 0.8605, 0.271], ["Si", 0.9926, 0.6497, 0.3801], ["O", 0.0965, 0.4281, 0.89], ["Si", 0.4125, 0.8921, 0.7932], ["O", 0.8322, 0.5463, 0.3798], ["O", 0.1265, 0.5584, 0.7162], ["O", 0.6738, 0.4212, 0.6575], ["Si", 0.3198, 0.4015, 0.3134], ["O", 0.6529, 0.7943, 0.8829], ["Si", 0.5451, 0.0137, 0.6485], ["O", 0.0649, 0.8041, 0.823], ["O", 0.0515, 0.7203, 0.4321], ["O", 0.0087, 0.6988, 0.5295], ["Si", 0.9708, 0.819, 0.6821], ["O", 0.6429, 0.9592, 0.673], ["O", 0.0518, 0.5508, 0.3658], ["Si", 0.5387, 0.2739, 0.6606], ["Si", 0.7242, 0.4243, 0.413], ["O", 0.8852, 0.1944, 0.8924], ["Al", 0.1399, 0.1863, 0.7734], ["O", 0.5013, 0.4341, 0.5191], ["O", 0.4384, 0.264, 0.7027], ["O", 0.615, 0.7765, 0.7427], ["O", 0.5783, 0.0278, 0.5913], ["O", 0.8353, 0.123, 0.447], ["O", 0.0647, 0.2391, 0.5468], ["O", 0.2998, 0.4854, 0.4932], ["Si", 0.8731, 0.2213, 0.7749], ["O", 0.2686, 0.9606, 0.5835], ["O", 0.2946, 0.7743, 0.7608], ["O", 0.4488, 0.7229, 0.2498], ["O", 0.3137, 0.2822, 0.7797], ["O", 0.8076, 0.9908, 0.2592], ["Si", 0.2029, 0.577, 0.3597], ["Si", 0.2369, 0.8637, 0.631], ["Si", 0.4223, 0.793, 0.2961], ["O", 0.3456, 0.3042, 0.3461], ["Si", 0.0527, 0.1982, 0.6631], ["O", 0.5336, 0.503, 0.7423], ["O", 0.5809, 0.427, 0.8914], ["Si", 0.6764, 0.5171, 0.5116], ["O", 0.8881, 0.6584, 0.6713], ["O", 0.2251, 0.3398, 0.2659], ["Si", 0.7431, 0.5179, 0.882], ["O", 0.7323, 0.6675, 0.5308], ["O", 0.5957, 0.0151, 0.484], ["Al", 0.0861, 0.0422, 0.876], ["Al", 0.5138, 0.3011, 0.554], ["O", 0.3371, 0.9509, 0.8264], ["O", 0.4525, 0.1346, 0.5249], ["Al", 0.5667, 0.0714, 0.5355], ["O", 0.0319, 0.69, 0.2503], ["Si", 0.1934, 0.2402, 0.5735], ["Si", 0.2813, 0.0355, 0.5348], ["Si", 0.3524, 0.0127, 0.3029], ["O", 0.0798, 0.1638, 0.7164], ["O", 0.9346, 0.3064, 0.7275], ["Si", 0.8103, 0.8597, 0.2816], ["O", 0.5307, 0.9896, 0.7581], ["O", 0.2779, 0.6966, 0.3212], ["O", 0.6995, 0.5058, 0.4557], ["O", 0.6844, 0.7241, 0.2592], ["Si", 0.2402, 0.6146, 0.7574], ["O", 0.0296, 0.3809, 0.4747], ["O", 0.9904, 0.8443, 0.7392], ["Al", 0.2028, 0.5419, 0.4673], ["Al", 0.4453, 0.2305, 0.3529], ["Si", 0.5224, 0.6318, 0.2562], ["Al", 0.0945, 0.6301, 0.5614], ["O", 0.1248, 0.8782, 0.6613], ["O", 0.3568, 0.0532, 0.3582], ["O", 0.0719, 0.0329, 0.8088], ["O", 0.0998, 0.3599, 0.6582], ["O", 0.7876, 0.2834, 0.8009], ["Al", 0.2217, 0.6061, 0.8674], ["O", 0.7204, 0.8774, 0.4996], ["Si", 0.7327, 0.3881, 0.7868], ["O", 0.793, 0.3385, 0.4354], ["O", 0.8859, 0.8846, 0.6637], ["Si", 0.1131, 0.7608, 0.4855], ["O", 0.4572, 0.5422, 0.3049], ["Si", 0.5042, 0.7175, 0.857], ["O", 0.5866, 0.1626, 0.6682], ["O", 0.1922, 0.6726, 0.4987], ["O", 0.4612, 0.2525, 0.6104], ["Al", 0.6464, 0.9419, 0.7392], ["Si", 0.0338, 0.2683, 0.8676], ["Si", 0.0956, 0.3593, 0.2814], ["O", 0.5689, 0.3162, 0.7837], ["O", 0.8197, 0.4631, 0.9172], ["O", 0.9195, 0.4502, 0.6583], ["O", 0.1811, 0.714, 0.6107], ["O", 0.4589, 0.179, 0.2862], ["O", 0.1973, 0.4389, 0.3352], ["O", 0.798, 0.6744, 0.8964], ["O", 0.9807, 0.2153, 0.3025], ["O", 0.8351, 0.8077, 0.816], ["O", 0.0471, 0.4471, 0.256], ["O", 0.1849, 0.5496, 0.8093], ["O", 0.3171, 0.3967, 0.5762], ["O", 0.2046, 0.9439, 0.2795], ["O", 0.5119, 0.6156, 0.8182], ["O", 0.7823, 0.5029, 0.8279], ["O", 0.7851, 0.8633, 0.3391], ["Si", 0.7026, 0.9755, 0.4629], ["Si", 0.4588, 0.3408, 0.7536], ["O", 0.8351, 0.2488, 0.5229], ["O", 0.0172, 0.2532, 0.8082], ["O", 0.1858, 0.9742, 0.8918], ["O", 0.479, 0.828, 0.8296], ["O", 0.4288, 0.9343, 0.2839], ["O", 0.7971, 0.0633, 0.7658], ["Si", 0.5099, 0.6255, 0.7595], ["Si", 0.4028, 0.5013, 0.5337], ["O", 0.0338, 0.7676, 0.3415], ["O", 0.5059, 0.6587, 0.5445], ["O", 0.7721, 0.2105, 0.2586], ["Al", 0.7872, 0.9472, 0.6414], ["O", 0.3589, 0.5846, 0.7414], ["O", 0.5911, 0.3241, 0.3844], ["O", 0.131, 0.2121, 0.8826], ["O", 0.3831, 0.9153, 0.6563], ["O", 0.2407, 0.153, 0.5389], ["O", 0.9018, 0.1187, 0.6422], ["O", 0.267, 0.5962, 0.411], ["Si", 0.9986, 0.3306, 0.5363], ["O", 0.7126, 0.8492, 0.5914], ["Si", 0.0541, 0.8103, 0.2853], ["O", 0.1524, 0.1767, 0.6255], ["O", 0.2133, 0.9261, 0.4914], ["O", 0.8051, 0.4664, 0.7382], ["Si", 0.0235, 0.4218, 0.6887], ["Si", 0.6707, 0.7677, 0.5435], ["Si", 0.6808, 0.9121, 0.3574], ["O", 0.5354, 0.8145, 0.3342], ["Si", 0.8624, 0.2694, 0.4641], ["Si", 0.8226, 0.1221, 0.2886], ["O", 0.4859, 0.523, 0.2139], ["O", 0.735, 0.0651, 0.3379], ["H", 0.5419, 0.1971, 0.2703], ["H", 0.5606, 0.5316, 0.195], ["H", 0.0463, 0.6134, 0.256], ["H", 0.8477, 0.3012, 0.2514], ["H", 0.8184, 0.383, 0.9056], ["H", 0.8462, 0.0976, 0.8963], ["H", 0.0941, 0.4247, 0.9251], ["H", 0.5217, 0.4265, 0.8667]]}, "structure_after_r2scan": {"lattice_angstrom": [[11.424, 0.0, 0.0], [-5.712, 9.894, 0.0], [0.0, 0.0, 27.946]], "sites_fractional": [["W", 0.1748, 0.6784, 0.0683], ["Se", 0.8432, 0.3438, 0.01], ["Se", 0.8424, 0.3447, 0.1289], ["W", 0.3415, 0.0111, 0.0684], ["Se", 0.0076, 0.6774, 0.0083], ["Se", 0.0092, 0.6782, 0.1284], ["W", 0.1745, 0.1775, 0.0686], ["Se", 0.8411, 0.8445, 0.009], ["Se", 0.8416, 0.8444, 0.1286], ["W", 0.342, 0.5113, 0.068], ["Se", 0.0081, 0.1777, 0.0091], ["Se", 0.0085, 0.1772, 0.129], ["W", 0.508, 0.8452, 0.0679], ["Se", 0.1743, 0.5108, 0.0088], ["Se", 0.1766, 0.5126, 0.1284], ["W", 0.507, 0.3438, 0.0685], ["Se", 0.1742, 0.0109, 0.0088], ["Se", 0.1747, 0.0106, 0.1283], ["W", 0.6747, 0.6789, 0.0685], ["Se", 0.3412, 0.3438, 0.0083], ["Se", 0.34, 0.3438, 0.1279], ["W", 0.8415, 0.0111, 0.0689], ["Se", 0.5088, 0.6782, 0.0081], ["Se", 0.5075, 0.6797, 0.1274], ["W", 0.675, 0.1777, 0.0691], ["Se", 0.3411, 0.8449, 0.0081], ["Se", 0.3415, 0.8446, 0.1281], ["W", 0.8432, 0.5116, 0.0688], ["Se", 0.5089, 0.1781, 0.0088], ["Se", 0.5074, 0.1776, 0.1285], ["W", 0.0078, 0.8437, 0.0686], ["Se", 0.6752, 0.5116, 0.0095], ["Se", 0.6753, 0.5113, 0.1277], ["W", 0.0092, 0.3442, 0.0694], ["Se", 0.6758, 0.0123, 0.0087], ["Se", 0.674, 0.0103, 0.1285], ["Si", 0.8201, 0.4988, 0.6823], ["O", 0.6573, 0.9008, 0.4111], ["Si", 0.7977, 0.8035, 0.8732], ["Si", 0.1953, 0.8628, 0.8574], ["O", 0.0515, 0.4633, 0.5656], ["O", 0.9155, 0.9449, 0.8947], ["O", 0.3718, 0.6305, 0.8905], ["Si", 0.9838, 0.8652, 0.7945], ["O", 0.6851, 0.4005, 0.5402], ["O", 0.1895, 0.7326, 0.8823], ["O", 0.95, 0.8543, 0.271], ["Si", 0.9957, 0.6486, 0.3798], ["O", 0.0749, 0.4237, 0.8877], ["Si", 0.4093, 0.8883, 0.7928], ["O", 0.8353, 0.5456, 0.3797], ["O", 0.1209, 0.5517, 0.7175], ["O", 0.6725, 0.4214, 0.6577], ["Si", 0.3244, 0.4021, 0.3146], ["O", 0.6502, 0.79, 0.882], ["Si", 0.545, 0.0137, 0.6483], ["O", 0.0639, 0.8021, 0.8212], ["O", 0.0525, 0.717, 0.4324], ["O", 0.0069, 0.6954, 0.5295], ["Si", 0.9693, 0.8177, 0.6823], ["O", 0.6415, 0.9571, 0.672], ["O", 0.0555, 0.5504, 0.3653], ["Si", 0.5381, 0.2733, 0.6604], ["Si", 0.7237, 0.4225, 0.4113], ["O", 0.8769, 0.1847, 0.8919], ["Al", 0.135, 0.1844, 0.774], ["O", 0.499, 0.4325, 0.5185], ["O", 0.435, 0.2611, 0.7017], ["O", 0.6118, 0.7719, 0.741], ["O", 0.5766, 0.027, 0.5909], ["O", 0.8377, 0.1242, 0.4474], ["O", 0.0647, 0.2384, 0.5463], ["O", 0.2975, 0.4838, 0.4935], ["Si", 0.8679, 0.2168, 0.7749], ["O", 0.2669, 0.9608, 0.5838], ["O", 0.2911, 0.7695, 0.7606], ["O", 0.4475, 0.7127, 0.249], ["O", 0.3097, 0.2789, 0.7787], ["O", 0.8174, 0.9904, 0.2579], ["Si", 0.2077, 0.5788, 0.3593], ["Si", 0.236, 0.864, 0.6314], ["Si", 0.4253, 0.7915, 0.2933], ["O", 0.3462, 0.3012, 0.3469], ["Si", 0.0507, 0.1958, 0.6632], ["O", 0.5309, 0.499, 0.7418], ["O", 0.5685, 0.4342, 0.8886], ["Si", 0.6737, 0.5145, 0.51], ["O", 0.8894, 0.6569, 0.6719], ["O", 0.2337, 0.3436, 0.2663], ["Si", 0.7316, 0.5143, 0.882], ["O", 0.7304, 0.6656, 0.5289], ["O", 0.5962, 0.0153, 0.4835], ["Al", 0.0845, 0.043, 0.8766], ["Al", 0.5124, 0.2996, 0.5533], ["O", 0.3352, 0.948, 0.8259], ["O", 0.4511, 0.1327, 0.5245], ["Al", 0.5667, 0.071, 0.5351], ["O", 0.0282, 0.6792, 0.2524], ["Si", 0.1928, 0.2397, 0.5737], ["Si", 0.2804, 0.0349, 0.5351], ["Si", 0.3556, 0.0095, 0.2988], ["O", 0.0764, 0.1607, 0.7165], ["O", 0.9273, 0.2983, 0.7264], ["Si", 0.8144, 0.8581, 0.2811], ["O", 0.5252, 0.9843, 0.7562], ["O", 0.2841, 0.6993, 0.3214], ["O", 0.695, 0.5012, 0.4542], ["O", 0.6865, 0.7235, 0.2599], ["Si", 0.2384, 0.6101, 0.7576], ["O", 0.0296, 0.3821, 0.4747], ["O", 0.9864, 0.8464, 0.7388], ["Al", 0.2036, 0.5431, 0.4671], ["Al", 0.448, 0.2287, 0.3492], ["Si", 0.5256, 0.6262, 0.2568], ["Al", 0.0941, 0.6292, 0.5619], ["O", 0.1239, 0.8781, 0.6617], ["O", 0.3719, 0.0525, 0.3543], ["O", 0.0689, 0.0315, 0.8089], ["O", 0.0969, 0.3572, 0.6582], ["O", 0.7848, 0.2811, 0.8008], ["Al", 0.2161, 0.6002, 0.8683], ["O", 0.7177, 0.8739, 0.4971], ["Si", 0.7292, 0.3857, 0.7872], ["O", 0.7909, 0.3364, 0.4352], ["O", 0.8835, 0.8802, 0.6616], ["Si", 0.1125, 0.7589, 0.4858], ["O", 0.4627, 0.5423, 0.307], ["Si", 0.5012, 0.7146, 0.8567], ["O", 0.588, 0.1632, 0.6679], ["O", 0.1939, 0.6733, 0.4995], ["O", 0.4621, 0.2512, 0.6097], ["Al", 0.6419, 0.9369, 0.7388], ["Si", 0.0255, 0.2643, 0.8678], ["Si", 0.1048, 0.365, 0.28], ["O", 0.5655, 0.3106, 0.7821], ["O", 0.7917, 0.4441, 0.918], ["O", 0.9167, 0.4472, 0.6582], ["O", 0.1811, 0.7147, 0.6109], ["O", 0.4472, 0.1762, 0.2825], ["O", 0.2024, 0.44, 0.336], ["O", 0.7983, 0.6726, 0.8962], ["O", 0.9869, 0.2211, 0.2996], ["O", 0.8327, 0.8052, 0.816], ["O", 0.0654, 0.4615, 0.256], ["O", 0.1883, 0.5454, 0.8096], ["O", 0.3169, 0.396, 0.5765], ["O", 0.205, 0.9365, 0.2781], ["O", 0.5074, 0.6125, 0.8172], ["O", 0.7749, 0.4996, 0.8281], ["O", 0.7896, 0.8658, 0.3387], ["Si", 0.703, 0.9764, 0.4614], ["Si", 0.4552, 0.3367, 0.7531], ["O", 0.8355, 0.2493, 0.523], ["O", 0.0114, 0.2485, 0.8076], ["O", 0.1824, 0.9721, 0.8906], ["O", 0.4799, 0.8268, 0.8283], ["O", 0.4304, 0.9308, 0.2788], ["O", 0.7915, 0.0587, 0.7656], ["Si", 0.5066, 0.6214, 0.7587], ["Si", 0.4014, 0.5, 0.5337], ["O", 0.0384, 0.7685, 0.3422], ["O", 0.5057, 0.6575, 0.544], ["O", 0.7765, 0.2027, 0.2521], ["Al", 0.7854, 0.9449, 0.6406], ["O", 0.3565, 0.5812, 0.7395], ["O", 0.5934, 0.3241, 0.3812], ["O", 0.128, 0.2138, 0.8816], ["O", 0.3829, 0.9164, 0.6562], ["O", 0.2411, 0.1535, 0.5388], ["O", 0.9008, 0.116, 0.6412], ["O", 0.2695, 0.5989, 0.4113], ["Si", 0.9989, 0.3305, 0.5364], ["O", 0.714, 0.851, 0.5893], ["Si", 0.0551, 0.804, 0.285], ["O", 0.1513, 0.1754, 0.6255], ["O", 0.2109, 0.9244, 0.492], ["O", 0.8039, 0.4644, 0.7387], ["Si", 0.0189, 0.4169, 0.6892], ["Si", 0.6701, 0.7669, 0.5419], ["Si", 0.6859, 0.9172, 0.3549], ["O", 0.5416, 0.8199, 0.3311], ["Si", 0.8626, 0.27, 0.4641], ["Si", 0.8301, 0.1233, 0.2849], ["O", 0.4938, 0.5094, 0.2182], ["O", 0.7434, 0.0698, 0.3347], ["H", 0.4659, 0.2139, 0.2507], ["H", 0.5634, 0.5265, 0.1949], ["H", 0.0509, 0.6066, 0.2556], ["H", 0.8445, 0.2932, 0.2425], ["H", 0.7402, 0.3465, 0.9171], ["H", 0.8449, 0.0902, 0.8986], ["H", 0.0059, 0.4221, 0.9089], ["H", 0.5149, 0.4509, 0.8659]]}, "definitions": "The barrier for holes is the channel's valence edge less the insulator's, and that for electrons is the insulator's conduction edge less the channel's. By our own rule, the glass's valence edge passes over one filled level for every 20 anions, which in oxides usually puts it 0.2 to 0.7 eV under the highest, and with nitrogen can put it further. Its conduction edge passes over up to as many empty levels that are spread over fewer than ten atoms.", "run_times": ["r²SCAN and HSE06 on the channel in our DFT code, 2 runs (3 to 12 atoms): 24 to 45 s each on 16 vCPUs (AMD EPYC, Intel Xeon).", "melt, quench and vibrations of the glass with PET-MAD, 6 runs (116 atoms): 2,184 to 2,346 s each on 4 vCPUs (AMD EPYC).", "r²SCAN relaxation of the glass in our DFT code, 6 runs (116 atoms): 107 to 225 s each on 16 vCPUs (AMD EPYC, Intel Xeon).", "levels of the glass in our DFT code, once with HSE06 and twice with dielectric-dependent PBE0, 6 runs (116 atoms): 189 to 423 s each on 16 vCPUs (AMD EPYC).", "melt and quench of the film with PET-MAD, 16 runs (157 atoms): 2,177 to 3,056 s each on 4 vCPUs (AMD EPYC).", "relaxation of the sheet on the film with PET-MAD and D3, 16 runs (193 atoms): 423 to 910 s each on 4 vCPUs (AMD EPYC).", "r²SCAN+rVV10 relaxation of the stack in our DFT code, 16 runs (193 atoms): 66 to 148 s each on 16 vCPUs (AMD EPYC, Intel Xeon)."]}